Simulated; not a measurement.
{"formula": "Tm3Cu4Sn4", "space_group": "C2/m", "property": "Bader charges", "method": {"name": "r²SCAN, with Bader's analysis of the density", "program": "our DFT code", "known_error": "In our tests on ten compounds of lanthanides with 4f in the core, our DFT code's charge on the lanthanide was 0.03 to 0.08 e higher than VASP's, and no other element's differed by more."}, "notes": ["Sites are numbered by element in the order of the structure's list, and are given only where an element's atoms differ by 0.05 e or more.", "A Bader charge is not an oxidation state: in a salt it's usually smaller, and in an alloy it also counts how the atoms share the space.", "Our own script averages the atoms' charges, and gives any maximum of the density on a bond between two like atoms of a non-metal or metalloid to those atoms.", "Electrons between the atoms, as in an electride, count as an atom's unless the density has a maximum there.", "The values leave out spin–orbit coupling.", "The remaining notes are on the crystal's structure and ground state.", "Tm is calculated as trivalent, with its 4f electrons held in the core, so their moment and levels are left out. Its PAW file is pslibrary's, regenerated with an added f projector that was set by agreement with VASP.", "r²SCAN puts grey tin, the reference for Sn, about 0.1 eV per atom too far below white tin, the metal (against the real difference in Mehl et al., arXiv:2010.07168). So a metal's formation energy can be about 0.1 eV too high for each Sn atom, as our fit to measured intermetallics also finds, with a wide scatter. That changes its energy above the hull only where elemental Sn is a competing phase.", "The ground state's values with spin–orbit coupling are our DFT code's without it, plus the changes that VASP finds in r²SCAN, since our DFT code can't add it with our PAW files that hold 4f electrons in the core."], "structure": {"cell": {"a": 15.948, "b": 4.382, "c": 6.902, "beta": 114.68}, "sites": [["Tm", "2a", 0, 0, 0], ["Tm", "4i", 0.1301, 0, 0.6478], ["Cu", "4i", 0.3129, 0, 0.6174], ["Cu", "4i", 0.344, 0, 0.0217], ["Sn", "4i", 0.2177, 0, 0.1962], ["Sn", "4i", 0.4877, 0, 0.6911]], "relaxed_in": "r²SCAN", "starting_structure": "a calculated one from the Materials Project"}, "values": {"mean_charges_e": {"Tm": 1.56, "Cu": -0.38, "Sn": -0.78}, "charges_of_unlike_sites_e": {"Tm1": 1.52, "Tm2": 1.57, "Cu1": -0.33, "Cu2": -0.43, "Sn1": -0.51, "Sn2": -1.06}, "mean_basin_volumes_Å3": {"Tm": 16.5, "Cu": 16.0, "Sn": 26.4}}, "ground_state": {"method": "r²SCAN", "program": "our DFT code", "energy_above_hull_meV_per_atom": 25, "magnetic_order_without_4f_moments": "none"}, "run_times": {"this_property": ["Our DFT code, r²SCAN single point with Bader charges (11 atoms, 432 k-points): 26 s on 16 vCPUs (AMD EPYC)."]}}